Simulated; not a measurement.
{"formula": "La2Rh5B4", "space_group": "Fmmm", "property": "surface energy and work function", "of": {"face": "(0 1 0)", "terminations": ["2 B, with 4 Rh at 0.88 Å beneath it as cut", "La2Rh, with 2 B at 1.63 Å beneath it as cut"]}, "method": {"name": "r²SCAN on a slab", "program": "dft", "known_error": "In our r²SCAN tests, work functions were 0.2 eV too low on average and up to 0.7 (37 faces of 16 crystals), and five elements' mean surface energies within 21% of measurement; compounds' are untested."}, "notes": ["The surface stress is rough: in our test on one face of a metal, it went from 0.8 to 1.9 N/m with the mesh and the thickness.", "The cut breaks 25.6 La–Rh (3.11 to 3.29 Å), 19.2 La–B (3.05 to 3.21 Å), 6.4 Rh–B (2.19 Å) and 6.4 Rh–Rh (2.87 Å) bonds per nm², besides 6.4 La–B (3.39 Å) contacts, for the two new faces together.", "The slab's two sides differ, so its energy and stress are their means, and any pair of numbers is in the order of the terminations.", "The slab is bare and stoichiometric. A learned potential (PET-OMat) chose its cut and starting positions, from which r²SCAN relaxed it, with its middle held. A reconstruction may have been missed, and no other thickness was tried."], "values": {"mean_surface_energy_J_per_m2": 1.69, "work_function_eV": [5.26, 3.45], "mean_tensile_surface_stress_averaged_over_directions_N_per_m": 1.1, "outer_atoms_move_out_from_slab_middle_A": [{"B": -0.28}, {"La": -0.05, "Rh": -0.15}]}, "structure": {"cell": {"a": 5.52, "b": 10.048, "c": 11.31}, "sites": [["La", "8i", 0, 0, 0.3571], ["Rh", "4a", 0, 0, 0], ["Rh", "8e", 0.25, 0.25, 0], ["Rh", "8f", 0.25, 0.25, 0.25], ["B", "16m", 0, 0.1626, 0.1293]], "relaxed_in": "r²SCAN", "starting_structure": "a measured one from the Crystallography Open Database", "slab": {"atoms": 33, "thickness_A": 15.1, "surface_cell": {"a": 5.52, "b": 6.29, "gamma": 64.0}}}, "ground_state": {"method": "r²SCAN", "program": "dft", "energy_above_hull_meV_per_atom": 0, "magnetic_order": "none"}, "notes_on_the_results": {"notes": ["Another cut of this face gives 1.59 J/m²."]}, "run_times": {"this_property": ["The learned potential PET-OMat, first guess at the structure, which DFT may not use (11 atoms): 11 s on 4 vCPUs (AMD EPYC).", "The learned potential PET-OMat, screening and relaxations of candidate slabs, 3 runs (at most 112 atoms): from 48 s (1 face) to 5.8 min (13 faces) on 16 vCPUs, summing to 8.0 min.", "r²SCAN relaxation in a fixed cell, 6 runs (cell with vacuum): from 21 s (22 atoms, 49 k-points, 5 steps) to 2.5 min (66 atoms, 24 k-points, 6 steps) on 16 vCPUs (AMD EPYC), summing to 8.3 min.", "r²SCAN single point, 11 runs: from 19 s (11 atoms, 1,200 k-points) to 2.8 min (66 atoms, 54 k-points, cell with vacuum) on 16 vCPUs (AMD EPYC), summing to 13 min.", "Together these used 7.7 vCPU-hours.", "These runs were for 6 cuts of its faces together."]}}